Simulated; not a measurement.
{"formula": "KSrNb2O6F", "space_group": "Immm", "property": "Bader charges", "method": {"name": "r²SCAN, with Bader's analysis of the density", "program": "our DFT code", "known_error": "In our tests on over 100 crystals, our DFT code's and VASP's mean charges of an element differed by 0.01 e in the median, and by about 0.3 e at most, in perchlorates, where our DFT code's match a calculation with all the electrons."}, "notes": ["Sites are numbered by element in the order of the structure's list, and are given only where an element's atoms differ by 0.05 e or more.", "A Bader charge is not an oxidation state: in a salt it's usually smaller, and in an alloy it also counts how the atoms share the space.", "Our own script averages the atoms' charges, and gives any maximum of the density on a bond between two like atoms of a non-metal or metalloid to those atoms.", "The remaining notes are on the crystal's structure and ground state.", "The gap in r²SCAN is typically 20 to 30% too narrow, by our tests."], "structure": {"cell": {"a": 3.861, "b": 7.682, "c": 22.413}, "sites": [["K", "4i", 0, 0, 0.2351], ["Sr", "2a", 0, 0, 0], ["Sr", "2d", 0.5, 0, 0.5], ["Nb", "8l", 0, 0.2529, 0.3929], ["O", "4i", 0, 0, 0.4091], ["O", "4j", 0.5, 0, 0.0794], ["O", "8l", 0, 0.248, 0.0847], ["O", "8l", 0, 0.2743, 0.3146], ["F", "4h", 0, 0.2321, 0.5]], "relaxed_in": "r²SCAN", "starting_structure": "a measured one from the Crystallography Open Database"}, "values": {"mean_charges_e": {"K": 0.89, "Sr": 1.68, "Nb": 2.83, "O": -1.23, "F": -0.86}, "charges_of_unlike_sites_e": {"O1": -1.27, "O2": -1.29, "O3": -1.28, "O4": -1.11}, "mean_basin_volumes_Å3": {"K": 20.6, "Sr": 15.4, "Nb": 9.6, "O": 16.0, "F": 11.4}}, "ground_state": {"method": "r²SCAN", "program": "our DFT code", "energy_above_hull_meV_per_atom": 1, "magnetic_order": "none"}, "notes_on_the_results": {"notes": ["The basins leave out 2% of the cell, where the density is under 0.001 electrons per bohr³."]}, "run_times": {"this_property": ["Our DFT code, r²SCAN single point with Bader charges (22 atoms, 120 k-points): 30 s on 4 vCPUs (AMD EPYC)."]}}